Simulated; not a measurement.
{"formula": "LiCeBe2H8", "space_group": "P-3", "property": "refractive index and optical absorption", "method": {"name": "r²SCAN by independent particles, moved to HSE06's gap, without excitons, local fields, phonons or spin–orbit coupling", "program": "dft", "known_error": "We have no test on magnets, and in our tests on 54 other crystals with direct gaps over 1.2 eV, it missed the refractive index measured below the gap by 3% on average."}, "notes": ["Spin–orbit coupling, which is left out, splits a partly filled f shell, and may change the gap and this spectrum markedly.", "The onsets share the error of HSE06's gap. We have no test on such magnets, and in our tests on 44 magnetic insulators of 3d metals HSE06 missed the measured gap by 0.7 eV on average.", "The remaining notes are on the crystal's structure and ground state.", "r²SCAN leaves the 4f electron of trivalent Ce at the Fermi level, which can make an insulator a metal. A partly filled 4f shell has several states in r²SCAN, and a calculation can end in one that is up to 0.1 eV per atom above the lowest.", "r²SCAN can choose the wrong magnetic order, or give one to a crystal that really has none."], "caution": "Some of these results are doubtful; see the notes after them.", "structure": {"cell": {"a": 4.458, "c": 6.621}, "sites": [["Li", "1a", 0, 0, 0], ["Ce", "1b", 0, 0, 0.5], ["Be", "2d", "1/3", "2/3", 0.2522], ["H", "2d", "1/3", "2/3", 0.4781], ["H", "6g", 0.067, 0.3286, 0.2071]], "relaxed_in": "r²SCAN", "starting_structure": "a calculated one from the Alexandria database"}, "values": {"refractive_index_at_long_wavelengths": 1.84, "electronic_permittivity": 3.38, "refractive_index_at_589_nm": 1.88, "refractive_index_at_589_nm_by_polarisation": {"across c": 1.88, "along c": 1.86}, "birefringence_at_long_wavelengths": 0.016, "birefringence_at_589_nm": 0.025, "abbe_number": 30, "onset_of_direct_absorption_at_1_per_μm_eV": 3.39, "onset_above_band_gap_eV": 0.0, "onset_of_direct_absorption_at_10_per_μm_eV": 5.91, "direct_absorption_at_589_nm_per_μm": 0, "efficiency_of_an_ideal_solar_cell_0.5_μm_thick_by_direct_absorption_percent": 0.9}, "ground_state": {"method": "r²SCAN", "program": "dft", "energy_above_hull_meV_per_atom": 0, "magnetic_order": "ferromagnetic", "kind_of_order_is_decided_in_this_method": false}, "notes_on_the_results": {"notes": ["Every transition is moved up by 2.45 eV, which makes the least direct gap 3.39 eV, as in HSE06. That is also its band gap.", "The transition across r²SCAN's least direct gap, at M, is forbidden or nearly so: its Kane energy 2|p|²/m is under 0.01 eV. No transition at that point up to 3.0 eV higher has a mean Kane energy of 1 eV.", "Some polarisation reaches 1 per μm at 3.39 eV, but from 3.59 to 3.91 eV none does, and only at 5.17 eV do they all. By axis, it is first reached at 3.39 eV across c and 5.17 eV along c. In between, the strongest absorption falls back to 0.00 per μm, at 3.74 eV.", "Up to 10 eV, the mean ε₂, smoothed by 0.1 eV, has 5 peaks, of which the lowest in energy and the most prominent are 0.29 at 4.1 eV, 4.2 at 6.8 eV, 4.4 at 7.8 eV and 4.9 at 9.5 eV.", "The shift exceeds the gap that it corrects, so the strength of the absorption near the edge is uncertain. Where that absorption is strong, the index is uncertain too, even at long wavelengths. In a magnet one shift for all transitions is crude, and those within an ion's own shell, which colour many such crystals, are missing. r²SCAN misplaces the f levels of Ce, so the transitions from or to them are unreliable.", "A weaker band lies below the main absorption, and the onset at 1 per μm may be either's.", "The remaining notes are on the crystal's structure and ground state.", "The magnetic order is undecided, since the lowest states are too close to rank with confidence.", "Beside the open 4f shell of trivalent Ce, the gap in r²SCAN usually opens at the 4f levels, and one of this size was typically a third of HSE06's in our tests."]}, "run_times": {"this_property": ["HSE06 single point with band energies (12 atoms, 72 k-points, bands at 2 k-points, spin-polarised): 3.0 min on 16 vCPUs (Intel Xeon).", "r²SCAN single point with independent-particle optics, 2 runs (12 atoms, 384 k-points, spin-polarised): 24 s (1 k-point for the optics, 28 empty bands) and 54 s (41 empty bands, k·p interpolation between the k-points) on 16 vCPUs (Intel Xeon).", "Together these used 69 vCPU-minutes."]}}